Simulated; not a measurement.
{"formula": "Ba6Ru3O12Cl2", "space_group": "P-3m1", "property": "magnetic ground state among collinear orders", "method": {"name": "r²SCAN", "program": "dft", "known_error": "On insulators without a U in our tests, it told rightly whether a magnet has a net moment or is an antiferromagnet in 124 of 135, missed measured ordered moments by 0.4 μB on average, and gave an order to 9 of 22 that really have none. Its competing phases and elements may have used one too. Put on one zero, their energies agreed within 0.13 meV per atom in nine of ten, but about one magnetic run in fifty ended in another state."}, "notes": ["The moments are spins alone, and a site's is that within a sphere whose radius is about 0.4 of its atom's shortest bond. That holds only a third to three quarters of a 4d or 5d ion's spin.", "A label such as Ru1 counts that element's sites, in the structure's order."], "caution": "Some of these results are doubtful; see the notes after them.", "structure": {"cell": {"a": 5.855, "c": 14.92}, "sites": [["Ba", "2d", "1/3", "2/3", 0.0781], ["Ba", "2d", "1/3", "2/3", 0.3612], ["Ba", "2d", "1/3", "2/3", 0.7874], ["Ru", "1a", 0, 0, 0], ["Ru", "2c", 0, 0, 0.1751], ["O", "6i", 0.1551, 0.8449, 0.9191], ["O", "6i", 0.1599, 0.8401, 0.238], ["Cl", "2d", "1/3", "2/3", 0.577]], "relaxed_in": "r²SCAN", "starting_structure": "a measured one from the Crystallography Open Database"}, "values": {"magnetic_order": "antiferromagnetic", "kind_of_order_is_decided_in_this_method": true, "net_moment_μB_per_formula_unit": 0.0, "site_moments_μB": {"Ru1": [1.21, -1.21], "Ru2": [1.37, -1.37, 1.34, -1.34], "O1": [0.1, -0.1, 0.05, -0.05], "O2": [0.19, -0.19]}, "list_of_orders": [{"order": "the ground state's order (spins opposed in half of the Ru1–Ru2 pairs at 2.64 Å, 2/3 of the Ru1–Ru1 pairs at 5.86 Å and none of the Ru2–Ru2 pairs at 9.66 Å)", "energy_meV_per_magnetic_atom": -8.0}, {"order": "spins opposed in none of the Ru1–Ru2 pairs at 2.64 Å, 2/3 of the Ru1–Ru1 pairs at 5.86 Å and all of the Ru2–Ru2 pairs at 9.66 Å", "energy_meV_per_magnetic_atom": -5.2}, {"order": "spins opposed in none of the Ru1–Ru2 pairs at 2.64 Å, 2/3 of the Ru1–Ru1 pairs at 5.86 Å and none of the Ru2–Ru2 pairs at 9.66 Å", "energy_meV_per_magnetic_atom": -5.2}, {"order": "parallel spins", "energy_meV_per_magnetic_atom": 0}, {"order": "spins opposed in all of the Ru1–Ru2 pairs at 2.64 Å, 2/3 of the Ru1–Ru1 pairs at 5.86 Å and all of the Ru2–Ru2 pairs at 9.66 Å", "energy_meV_per_magnetic_atom": 17.3}]}, "ground_state": {"method": "r²SCAN", "program": "dft", "energy_above_hull_meV_per_atom": 11}, "notes_on_the_results": {"notes": ["By their coarse meshes of k-points, the list's energies can be several meV off.", "Spins are opposed in half of the Ru1–Ru2 pairs at 2.61 Å.", "This is the lowest state found from 11 collinear starts. The list's distances and energies, per Ru, are from rougher runs with fewer k-points, on the structure relaxed from parallel spins. With the two compared states relaxed and with the full k-points, this state lies 26 meV per Ru below parallel spins. The list leaves out further states, from −2.5 up.", "In its magnetic order, a distortion shifts atoms by up to 0.04 Å, which is averaged out in the structure that is given.", "Without a U, the gap in r²SCAN of a compound with moments on an open d shell can be several times too narrow.", "The ground state leaves out spin–orbit coupling, which is strong on Ru, and can change or remove the moments, and with them the order and any gap."]}}